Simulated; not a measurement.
{"material": "Mo₂B on α-Ga₂O₃(11-20)", "family": "contacts to zinc oxide and gallium oxide", "design": {"semiconductor": "alpha-Ga2O3", "face": "(11-20)", "contact": "Mo2B"}, "name": "Mo₂B on α-Ga₂O₃(11-20)", "semiconductor": "alpha-Ga2O3", "semiconductor_face": "(11-20)", "contact": "Mo2B", "contact_structure": "relaxed from COD 1511240", "contact_space_group": "I4/mcm", "spin": "none, so any magnetic order is left out", "terminating_element": null, "segregated_element": null, "method": "Periodic cells of alternating semiconductor and contact, each with two interfaces and its own orientation of the contact, which takes the strain. The learned potential PET-MAD chose each cell's endings and arrangement. Our DFT code then relaxed all but the semiconductor's middle in r²SCAN (PAW, 480 eV). A barrier joins r²SCAN's Fermi level to the bulk's HSE06 band edges through the electrostatic potential in that middle, with spin–orbit coupling in the valence edge. It and the interface energy are means of the cell's two interfaces. The interface energy is against the bulk semiconductor and the strained contact, whose strain energy is the learned potential's, at the chemical potentials given, which are in the middle of any range that is left free, and against the pure element for any added atoms. That with no reservoir has each cell at the potentials that favour it least, of those that the two crystals allow. A relaxation has settled once its forces are under 0.12 eV/Å and the next step promises under 0.03 eV, or once they are under 0.35 eV/Å and two steps have gained under 0.03 eV.", "check_against_measurements": {"summary": "This method failed its comparison with measurements on such contacts. Against published electron barriers of 28 contacts on ZnO and β-Ga₂O₃, it was 0.57 eV off (root mean square), and 0.28 eV too low on average. The difference between two contacts was 0.75 eV off, which is worse than the 0.25 eV of predicting none, as it makes barriers vary with the metal far more than measured ones do. Compounds and interface energies are unchecked. That comparison came before the search was made to favour stoichiometric faces, and a rerun of most of its cases was still worse than predicting none. The calculated gaps of ZnO and β-Ga₂O₃ are only 2.50 and 4.19 eV, against a measured 3.35 (as quoted in Allen's thesis, University of Canterbury, 2008) and 4.88 (as quoted by Mock et al., Physical Review B 96, 245205, 2017), so hole barriers are probably too low. So these values are this method's, and aren't known to be a real contact's.", "properties": {}}, "notes": ["with one cell, the barrier is that of the arrangement found, and another search could give a different one", "every interface is clean and at 0 K; the search lets the outer 3 to 4 Å of each crystal mix, which for a reactive metal can take up most or all of the contact, as that may be only 11 Å thick", "the search is short and can miss the lowest arrangement, and the barriers have no image lowering or band bending", "the k-mesh is shifted to leave out the zone's centre, so states at a band's very edge aren't sampled; a negative barrier means that the Fermi level lies in the band, and its size is rough", "VASP supplied the band edges' small steps from the k-mesh to the true extrema, and the spin–orbit shift", "in choosing the cells, any more or less O than a stoichiometric face has was priced at whichever end of the semiconductor's range of chemical potentials favours it least"], "caution": "Some of these results are doubtful; see the notes after them.", "electron_barrier_eV": 0.35, "hole_barrier_eV": 4.28, "hse06_band_gap_eV": 4.62, "interface_energy_J_per_m2": 1.75, "interface_energy_with_no_reservoir_J_per_m2": 2.47, "values_are": "means over the cells", "cells_without_a_result": 0, "barrier_standard_error_eV": 0.27, "barrier_standard_error_is": "from the 0.27 eV by which such a contact's cells usually scatter", "chemical_potentials_against_the_elements_eV": {"Ga": -2.59, "O": -1.72, "Mo": -0.25, "B": -0.49}, "cells": [{"contact_face": "(101)", "contact_strains_percent": [2.8, -6.9], "area_angstrom2": 38.7, "formula": "B16Ga36Mo32O56", "electron_barrier_eV": 0.35, "hole_barrier_eV": 4.28, "interface_energy_J_per_m2": 1.75, "rough_electron_barriers_at_the_semiconductors_upper_and_lower_faces_from_the_field_in_its_middle_eV": [0.23, 0.46], "k_mesh": [6, 4, 1], "largest_force_eV_per_angstrom": 0.049, "relaxation_settled": true, "thickest_mixed_layer_angstrom": 0.0, "contact_atoms": 48, "contact_atoms_over_3.6_angstrom_from_the_semiconductors": 30, "structure_from_the_learned_potential": {"lattice_angstrom": [[5.325, 0.0, 0.0], [0.659, 7.264, 0.0], [1.705, 3.313, 38.423]], "species": ["Mo", "Mo", "B", "B", "Mo", "Mo", "B", "Mo", "Mo", "B", "Mo", "Mo", "O", "O", "O", "O", "Ga", "Ga", "Ga", "Ga", "O", "O", "O", "O", "O", "O", "Ga", "Ga", "Ga", "Ga", "O", "O", "O", "O", "O", "O", "Ga", "Ga", "Ga", "Ga", "O", "O", "O", "O", "O", "O", "Ga", "Ga", "Ga", "Ga", "O", "O", "O", "O", "O", "O", "Ga", "Ga", "Ga", "Ga", "O", "O", "O", "O", "O", "O", "Ga", "Ga", "Ga", "Ga", "O", "O", "O", "O", "O", "O", "Ga", "Ga", "Ga", "Ga", "O", "O", "O", "O", "O", "O", "Ga", "Ga", "Ga", "Ga", "O", "O", "O", "O", "O", "O", "Ga", "Ga", "Ga", "Ga", "O", "O", "O", "O", "Mo", "Mo", "B", "Mo", "Mo", "B", "Mo", "B", "Mo", "B", "Mo", "Mo", "Mo", "Mo", "B", "B", "Mo", "Mo", "Mo", "Mo", "B", "B", "Mo", "Mo", "Mo", "Mo", "B", "B", "Mo", "Mo", "Mo", "Mo", "B", "B", "Mo", "Mo"], "cartesian_positions_angstrom": [[4.984, 4.273, -16.223], [1.96, 0.678, -16.139], [4.278, 6.352, -15.717], [1.218, 2.762, -15.585], [2.279, 5.009, -15.593], [4.575, 1.363, -15.544], [4.08, 5.13, -14.304], [3.056, 2.946, -14.163], [0.699, 6.363, -14.169], [0.986, 1.432, -14.158], [3.417, 7.187, -13.838], [0.353, 3.635, -13.647], [0.965, 0.611, -12.925], [0.59, 5.339, -12.238], [2.001, 3.054, -12.22], [3.474, 0.599, -11.989], [4.331, 2.624, -11.585], [4.501, 6.167, -11.188], [1.727, 1.066, -11.136], [2.003, 4.637, -11.117], [3.878, 4.367, -10.597], [2.448, 6.492, -10.498], [5.48, 1.788, -10.33], [2.797, 1.875, -9.754], [5.138, 6.559, -9.488], [1.16, 4.309, -9.49], [4.264, 1.099, -8.777], [4.618, 4.669, -8.718], [1.683, 6.231, -8.699], [1.356, 2.569, -8.689], [4.764, 2.908, -8.013], [0.872, 0.735, -8.002], [3.156, 5.439, -7.796], [0.498, 5.445, -7.239], [3.527, 0.712, -7.041], [2.121, 2.929, -6.997], [4.356, 6.226, -6.234], [1.97, 4.682, -6.216], [4.016, 2.574, -6.228], [1.636, 1.049, -6.224], [3.875, 4.351, -5.506], [2.448, 6.542, -5.506], [5.488, 1.814, -5.279], [2.827, 1.811, -4.744], [1.202, 4.342, -4.509], [5.118, 6.556, -4.519], [1.357, 2.582, -3.738], [4.298, 1.05, -3.738], [4.627, 4.682, -3.738], [1.687, 6.214, -3.738], [0.873, 0.713, -2.982], [4.781, 2.919, -2.982], [3.157, 5.448, -2.76], [5.819, 5.448, -2.225], [3.536, 0.713, -2.003], [2.119, 2.919, -2.003], [4.349, 6.214, -1.246], [1.965, 4.682, -1.246], [1.635, 1.05, -1.246], [4.019, 2.582, -1.246], [3.865, 4.345, -0.489], [2.449, 6.551, -0.489], [5.49, 1.816, -0.267], [2.827, 1.816, 0.267], [1.203, 4.345, 0.489], [5.111, 6.551, 0.489], [1.357, 2.582, 1.246], [4.298, 1.05, 1.246], [4.627, 4.682, 1.246], [1.687, 6.214, 1.246], [0.873, 0.713, 2.003], [4.781, 2.919, 2.003], [3.157, 5.448, 2.225], [0.494, 5.448, 2.76], [3.536, 0.713, 2.982], [2.119, 2.919, 2.982], [4.349, 6.214, 3.738], [1.965, 4.682, 3.738], [1.635, 1.05, 3.738], [4.019, 2.582, 3.738], [3.852, 4.343, 4.531], [2.453, 6.558, 4.499], [5.484, 1.809, 4.756], [2.812, 1.807, 5.296], [1.18, 4.354, 5.505], [5.103, 6.54, 5.514], [4.291, 1.042, 6.215], [1.69, 6.196, 6.188], [1.345, 2.593, 6.24], [4.596, 4.73, 6.273], [0.839, 0.664, 7.021], [4.782, 2.946, 7.006], [3.118, 5.456, 7.21], [0.492, 5.421, 7.863], [3.513, 0.714, 8.03], [2.118, 2.886, 8.014], [2.11, 4.754, 8.627], [4.023, 2.569, 8.671], [1.658, 0.935, 8.711], [5.012, 6.595, 9.101], [5.409, 1.666, 9.578], [2.127, 6.451, 9.725], [3.49, 4.077, 9.804], [2.553, 1.592, 10.478], [3.782, 5.816, 11.19], [0.76, 2.342, 11.386], [2.51, 0.779, 11.72], [3.465, 3.126, 11.768], [1.131, 6.554, 11.751], [5.393, 4.372, 11.895], [4.26, 0.859, 13.108], [2.953, 6.738, 13.144], [1.882, 4.499, 13.176], [5.218, 3.142, 13.291], [1.547, 1.557, 13.699], [4.503, 5.228, 13.797], [1.244, 6.529, 14.897], [3.55, 2.886, 14.91], [2.776, 4.94, 15.448], [5.131, 1.322, 15.403], [3.85, 7.219, 15.483], [0.841, 3.566, 15.511], [1.628, 1.436, 16.825], [4.619, 5.081, 16.828], [5.027, 0.061, 16.878], [2.691, 3.693, 16.9], [4.243, 2.106, 17.425], [1.903, 5.741, 17.434], [3.967, 7.07, 18.565], [0.967, 3.441, 18.572], [5.508, 5.489, 19.118], [2.52, 1.858, 19.094], [0.592, 0.469, 19.165], [3.583, 4.112, 19.169], [4.367, 1.982, 20.486], [2.019, 5.597, 20.509], [2.434, 0.61, 20.55], [5.408, 4.229, 20.59], [1.662, 2.661, 21.084], [4.628, 6.284, 21.104]]}, "structure_relaxed_in_r2scan": {"lattice_angstrom": [[5.325, 0.0, 0.0], [0.659, 7.264, 0.0], [1.754, 3.294, 38.432]], "species": ["Mo", "Mo", "B", "B", "Mo", "Mo", "B", "Mo", "Mo", "B", "Mo", "Mo", "O", "O", "O", "O", "Ga", "Ga", "Ga", "Ga", "O", "O", "O", "O", "O", "O", "Ga", "Ga", "Ga", "Ga", "O", "O", "O", "O", "O", "O", "Ga", "Ga", "Ga", "Ga", "O", "O", "O", "O", "O", "O", "Ga", "Ga", "Ga", "Ga", "O", "O", "O", "O", "O", "O", "Ga", "Ga", "Ga", "Ga", "O", "O", "O", "O", "O", "O", "Ga", "Ga", "Ga", "Ga", "O", "O", "O", "O", "O", "O", "Ga", "Ga", "Ga", "Ga", "O", "O", "O", "O", "O", "O", "Ga", "Ga", "Ga", "Ga", "O", "O", "O", "O", "O", "O", "Ga", "Ga", "Ga", "Ga", "O", "O", "O", "O", "Mo", "Mo", "B", "Mo", "Mo", "B", "Mo", "B", "Mo", "B", "Mo", "Mo", "Mo", "Mo", "B", "B", "Mo", "Mo", "Mo", "Mo", "B", "B", "Mo", "Mo", "Mo", "Mo", "B", "B", "Mo", "Mo", "Mo", "Mo", "B", "B", "Mo", "Mo"], "cartesian_positions_angstrom": [[4.977, 4.301, -16.222], [1.964, 0.723, -16.102], [4.277, 6.368, -15.707], [1.197, 2.799, -15.627], [2.267, 5.05, -15.591], [4.591, 1.405, -15.547], [4.088, 5.103, -14.294], [3.001, 2.945, -14.223], [0.672, 6.359, -14.151], [0.968, 1.461, -14.079], [3.391, 7.167, -13.838], [0.365, 3.626, -13.616], [0.958, 0.599, -12.878], [0.642, 5.336, -12.216], [2.043, 3.034, -12.146], [3.489, 0.602, -11.934], [4.377, 2.56, -11.639], [4.532, 6.156, -11.199], [1.755, 1.088, -11.119], [2.039, 4.633, -11.094], [3.904, 4.391, -10.561], [2.442, 6.508, -10.461], [5.498, 1.782, -10.26], [2.789, 1.853, -9.679], [5.138, 6.552, -9.459], [1.186, 4.321, -9.446], [4.268, 1.096, -8.777], [4.616, 4.673, -8.737], [1.686, 6.238, -8.704], [1.344, 2.565, -8.681], [4.766, 2.921, -7.978], [0.857, 0.723, -7.947], [3.161, 5.443, -7.753], [0.501, 5.445, -7.205], [3.534, 0.72, -7.003], [2.114, 2.923, -6.962], [4.361, 6.221, -6.241], [1.969, 4.686, -6.221], [4.016, 2.575, -6.232], [1.638, 1.046, -6.221], [3.871, 4.344, -5.477], [2.456, 6.547, -5.473], [5.487, 1.815, -5.25], [2.826, 1.81, -4.713], [1.204, 4.346, -4.487], [5.114, 6.552, -4.497], [1.357, 2.582, -3.738], [4.298, 1.05, -3.738], [4.627, 4.682, -3.738], [1.687, 6.214, -3.738], [0.873, 0.713, -2.982], [4.781, 2.919, -2.982], [3.157, 5.448, -2.76], [5.819, 5.448, -2.225], [3.536, 0.713, -2.003], [2.119, 2.919, -2.003], [4.349, 6.214, -1.246], [1.965, 4.682, -1.246], [1.635, 1.05, -1.246], [4.019, 2.582, -1.246], [3.865, 4.345, -0.489], [2.449, 6.551, -0.489], [5.49, 1.816, -0.267], [2.827, 1.816, 0.267], [1.203, 4.345, 0.489], [5.111, 6.551, 0.489], [1.357, 2.582, 1.246], [4.298, 1.05, 1.246], [4.627, 4.682, 1.246], [1.687, 6.214, 1.246], [0.873, 0.713, 2.003], [4.781, 2.919, 2.003], [3.157, 5.448, 2.225], [0.494, 5.448, 2.76], [3.536, 0.713, 2.982], [2.119, 2.919, 2.982], [4.349, 6.214, 3.738], [1.965, 4.682, 3.738], [1.635, 1.05, 3.738], [4.019, 2.582, 3.738], [3.856, 4.349, 4.504], [2.446, 6.555, 4.477], [5.483, 1.809, 4.728], [2.814, 1.81, 5.263], [1.18, 4.346, 5.467], [5.104, 6.552, 5.482], [4.284, 1.045, 6.226], [1.684, 6.2, 6.188], [1.347, 2.594, 6.244], [4.603, 4.73, 6.272], [0.851, 0.681, 6.989], [4.78, 2.943, 6.981], [3.119, 5.45, 7.169], [0.506, 5.424, 7.782], [3.524, 0.723, 8.005], [2.129, 2.9, 7.977], [2.12, 4.763, 8.606], [4.017, 2.567, 8.674], [1.657, 0.932, 8.714], [5.02, 6.569, 9.102], [5.44, 1.732, 9.544], [2.079, 6.448, 9.661], [3.463, 4.07, 9.797], [2.57, 1.591, 10.443], [3.78, 5.806, 11.183], [0.8, 2.356, 11.4], [2.548, 0.744, 11.658], [3.5, 3.136, 11.778], [1.173, 6.56, 11.814], [5.399, 4.39, 11.904], [4.252, 0.828, 13.13], [2.973, 6.695, 13.206], [1.896, 4.46, 13.18], [5.228, 3.114, 13.301], [1.552, 1.504, 13.682], [4.514, 5.198, 13.81], [1.253, 6.507, 14.914], [3.568, 2.879, 14.915], [2.799, 4.933, 15.465], [5.154, 1.311, 15.401], [3.877, 7.187, 15.482], [0.876, 3.536, 15.508], [1.627, 1.425, 16.845], [4.617, 5.059, 16.865], [5.044, 0.036, 16.893], [2.709, 3.664, 16.922], [4.269, 2.091, 17.422], [1.913, 5.712, 17.449], [4.004, 7.077, 18.57], [0.99, 3.435, 18.591], [5.537, 5.489, 19.125], [2.552, 1.863, 19.097], [0.639, 0.464, 19.152], [3.628, 4.1, 19.174], [4.388, 1.989, 20.512], [2.035, 5.604, 20.531], [2.46, 0.593, 20.555], [5.432, 4.22, 20.614], [1.692, 2.646, 21.102], [4.662, 6.282, 21.111]]}}], "notes_on_the_results": {"notes": ["at electron barriers under 0.27 eV the Fermi level is inside r²SCAN's own conduction band, whose electrons may hold the barrier up", "the search could add or remove atoms at the chemical potentials given, as if from a reservoir, and the interface energy includes what that gained; had the two crystals been their only source, with pure elements left over, the same cells would give 2.47 J/m², or less if those elements reacted in turn"]}, "run_times": ["structure search with the learned potential PET-MAD (140 atoms): 675 s on 16 vCPUs (AMD EPYC).", "r²SCAN relaxation in our DFT code (140 atoms): 237 s on 16 vCPUs (AMD EPYC).", "r²SCAN single point in our DFT code (140 atoms): 588 s on 16 vCPUs (AMD EPYC)."]}